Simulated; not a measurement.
{"formula": "CsAg2SnCl8", "space_group": "P-1", "property": "band gap", "method": {"name": "HSE06, without phonons or spin–orbit coupling, but for the values that name the coupling", "program": "dft", "known_error": "We have no test on such magnets, and in our tests on 44 magnetic insulators of 3d metals HSE06 missed the measured gap by 0.7 eV on average."}, "notes": ["Whether the gap is direct is judged in the zone of the magnetic cell, which is twice as large as the crystal's primitive cell and folds its bands.", "That is with the moments along c, and is only an estimate, since a magnet's band edges may be other states in the two methods.", "The remaining notes are on the crystal's structure and ground state.", "r²SCAN+rVV10 can choose the wrong magnetic order, or give one to a crystal that really has none."], "caution": "The crystal's structure or ground state is in some doubt; see the notes after the results.", "values": {"band_gap_eV": 0.74, "gap_type": "direct", "least_direct_gap_eV": 0.74, "band_gap_with_spin_orbit_eV": 0.71, "sizes_of_the_largest_moments_within_atomic_spheres_μB": {"Ag": 0.18, "Cl": 0.16}}, "structure": {"cell": {"a": 6.46, "b": 6.614, "c": 7.974, "alpha": 82.83, "beta": 84.72, "gamma": 86.81}, "sites": [["Cs", "1a", 0, 0, 0], ["Ag", "2i", 0.4632, 0.5151, 0.2098], ["Sn", "1g", 0, 0.5, 0.5], ["Cl", "2i", 0.0797, 0.547, 0.7866], ["Cl", "2i", 0.1947, 0.796, 0.3815], ["Cl", "2i", 0.3238, 0.2871, 0.4717], ["Cl", "2i", 0.4836, 0.2206, 0.0314]], "relaxed_in": "r²SCAN+rVV10", "starting_structure": "a calculated one from the Alexandria database"}, "ground_state": {"method": "r²SCAN+rVV10", "program": "dft", "energy_above_hull_meV_per_atom": 51, "band_gap_eV": 0.17, "band_gap_with_spin_orbit_eV": 0.14, "magnetic_order": "antiferromagnetic"}, "notes_on_the_results": {"notes": ["The gap with spin–orbit coupling is HSE06's, less the 0.03 eV that the coupling takes from the gap in r²SCAN+rVV10 on this structure.", "The coupling changes the ground state's gap by at most a third, and on average narrows its direct gaps by under a third of the least one, so the bands are taken not to be inverted by it.", "The remaining notes are on the crystal's structure and ground state.", "The crystal's relaxation moved far from the starting structure."]}, "run_times": {"this_property": ["HSE06 single point with band energies, 2 runs (24 atoms, 12 k-points, spin-polarised): 40 s (bands at 7 k-points) and 78 s (bands at 11 k-points) on 32 vCPUs.", "PBEsol+U single point (24 atoms, 8 k-points, spin-polarised): 17 s on 4 vCPUs (AMD EPYC).", "HSE06 single point (24 atoms, 12 k-points, spin-polarised): 1.9 min on 32 vCPUs (AMD EPYC).", "Together these used 2.1 vCPU-hours."]}}